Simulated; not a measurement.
{"formula": "Sr2Pt2Au", "space_group": "C2/c", "property": "relaxed structure and formation energy", "method": {"name": "r²SCAN", "program": "our DFT code", "known_error": "On alloys and other crystals with few anions or none in our tests, it missed measured formation enthalpies by 0.05 eV per atom and volumes by 1.5% on average. Its competing phases and elements may have used any of our builds. Put on one zero, their energies agreed within 0.13 meV per atom in nine of ten, but about one magnetic run in fifty ended in another state."}, "notes": ["A learned potential took the relaxation's first steps, and DFT finished it. No distortion of lower symmetry was looked for, except any that an order of spins or orbitals brings, so the crystal may be unstable against one.", "The values with spin–orbit coupling rest on a further run, with no atom moved. All the others leave it out. In our tests on six compounds, our DFT code and VASP differed by 0.01 eV per atom on average in the coupling's effect on the formation energy.", "The hull is built from a list of measured and predicted phases of these elements, in the same method. Most of those were relaxed by a learned potential and then loosely by DFT, which in a few left the potential's cell as it was.", "In our tests the cohesive energies of 22 transition metals missed by 0.4 eV per atom on average, and a compound carries its elements' errors in proportion.", "The states at the Fermi level are averaged over about 0.1 eV.", "The formation energy is relative to fcc Sr (ferromagnetic in r²SCAN, unlike the real metal; the moments lower that metal by about 8 meV per Sr atom), fcc Pt and fcc Au.", "Our list of phases has no other structure of this formula, so none was compared."], "values": {"formation_energy_eV_per_atom": -0.862, "energy_above_hull_meV_per_atom": 36, "cohesive_energy_eV_per_atom": 4.54, "band_gap_eV": 0.0, "states_at_fermi_level_per_eV_per_atom": 0.27, "unenhanced_sommerfeld_coefficient_mJ_per_K2_per_mol_of_atoms": 0.64, "density_g_per_cm3": 10.68, "volume_Å3_per_atom": 23.71, "magnetic_order": "none", "formation_energy_with_spin_orbit_eV_per_atom": -0.828, "band_gap_with_spin_orbit_eV": 0.0, "states_at_fermi_level_with_spin_orbit_per_eV_per_atom": 0.3, "dimensions_of_bonding": 3, "is_polar": false, "nearest_neighbours_Å": {"Pt–Pt": 2.67, "Pt–Au": 2.75, "Sr–Pt": 3.07}, "neighbours": {"Sr": "6 Pt at 3.07 to 3.33 Å, 4 Au at 3.35 to 3.58 Å and 5 Sr at 3.66 to 3.85 Å", "Pt": "2 Pt at 2.67 and 3.06 Å, 2 Au at 2.75 and 2.82 Å and 6 Sr at 3.07 to 3.33 Å", "Au": "4 Pt (2 at 2.75 and 2 at 2.82 Å) and 8 Sr at 3.35 to 3.58 Å [distorted icosahedron]"}, "lowest_mixture_of_other_formulas": [{"formula": "Sr2Pt3", "space_group": "Cmce", "share_of_atoms": 0.667, "formation_energy_eV_per_atom": -0.945, "structure_is_from": "OQMD"}, {"formula": "Sr3Au4", "space_group": "Immm", "share_of_atoms": 0.233, "formation_energy_eV_per_atom": -0.812, "structure_is_by_analogy": true}, {"formula": "SrAu2", "space_group": "Imma", "share_of_atoms": 0.1, "formation_energy_eV_per_atom": -0.793, "structure_is_from": "the Materials Project"}], "energy_above_that_mixture_meV_per_atom": 36}, "structure": {"cell": {"a": 9.901, "b": 5.772, "c": 8.568, "beta": 104.47}, "sites": [["Sr", "8f", 0.1502, 0.1419, 0.152], ["Pt", "8f", 0.1334, 0.3632, 0.5051], ["Au", "4e", 0, 0.658, 0.25]], "relaxed_in": "r²SCAN", "before_relaxation": {"source": "a calculated one from the Alexandria database", "space_group": "C2/c", "cell": {"a": 10.016, "b": 5.813, "c": 8.626, "beta": 104.36}, "sites": [["Sr", "8f", 0.1501, 0.1427, 0.1517], ["Pt", "8f", 0.1341, 0.3621, 0.5051], ["Au", "4e", 0, 0.6571, 0.25]]}}, "notes_on_the_results": {"notes": ["No lower state came from starting with parallel spins.", "Its electrons could fill whole bands, but these overlap the next by at least 1.46 eV."]}, "run_times": {"relaxation_and_ground_state": ["The learned potential PET-MAD, first guess at the structure, which DFT may not use (10 atoms): 15 s on 4 vCPUs (AMD EPYC).", "Our DFT code, r²SCAN single point, 2 runs (10 atoms): 13 s (147 k-points, light settings) and 19 s (48 k-points, spin-polarised) on 4 vCPUs (Intel Xeon).", "Our DFT code, r²SCAN single point, 3 runs (10 atoms): from 6 s (147 k-points, spin-polarised, light settings) to 23 s (405 k-points) on 16 vCPUs, summing to 44 s.", "Our DFT code, r²SCAN relaxation (10 atoms, 192 k-points, 5 steps): 17 s on 16 vCPUs (Intel Xeon).", "Our DFT code, r²SCAN single point with band energies (10 atoms, 196 k-points, bands at 280 k-points): 26 s on 16 vCPUs (Intel Xeon).", "Our DFT code, r²SCAN single point with density of states (10 atoms, 75 k-points, 600-point k-mesh for the density of states): 18 s on 16 vCPUs (Intel Xeon).", "Our DFT code, r²SCAN+SOC single point with density of states (10 atoms, 75 k-points, 600-point k-mesh for the density of states): 53 s on 16 vCPUs (Intel Xeon).", "Together these used 45 vCPU-minutes."]}}